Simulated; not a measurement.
{"material": "amorphous SiO₂/largely crystalline HfO₂ with an oxide layer of 75% Ga and 25% Eu", "family": "dipole layers between amorphous silica and largely crystalline hafnia", "design": {"dopant": "Eu", "codopant": "Ga", "share": 75}, "added_cations_1e14_per_cm2": {"Eu": 1.81, "Ga": 5.44}, "method": "Learned potentials made this structure. NEP89 quenched the two films, and PET-MAD relaxed them, and then, with every mass set to 25 u, melted the middle of the stack at 5000 K, held it at 3200 K for 4.5 ps, cooled it to 1400 K in 9 ps and then to 100 K, and relaxed it. r²SCAN in VASP at 420 eV (PAW, Γ point, dipole correction) then relaxed it for up to 12 steps, towards 0.12 eV/Å. Atoms tagged 0 stayed where the potentials put them, and those tagged 2 moved as one body. A threshold shift is the vacuum step of a blank, which is the same stack with a layer of HfO₂, less this stack's. The learned potential is poor for open 4f shells, so it melted Y in place of Eu, and only the DFT relaxation tells the two apart. There Eu is trivalent, with its 4f electrons held in the core, so their levels are left out of the gap. Our DFT code has no PAW file of Eu, Gd or Yb with 4f in the core, so VASP calculated these cells. The undoped ones are our DFT code's.", "check_against_measurements": "This method missed its check: for six elements, differences between mean shifts were 0.32 V off, where 0.25 was allowed and predicting no change gives 0.44. That supports a large change's direction, and not its size. The other quantities are unchecked. No measured shift was compared for Eu. No measured shift was compared for Ga.", "limits": "There is no silicon channel, gate metal or fixed charge, and the layer was put at the interface by hand. The potentials have no explicit long-range electrostatics. PET-MAD's energies favour large dipoles more than r²SCAN's do, so it probably exaggerates differences between layers. The slab's free faces can set its gap. The melt's height is fixed by an assumed volume for each oxide, which the added thickness mostly repeats.", "note": "This is one small glass. Its step scatters from glass to glass by 0.6 to 1.2 V, depending on the layer, so only the mean of many is a prediction. A state's shares are of its weight inside VASP's PAW spheres, and another division would give other shares.", "zero_of_the_shifts": "The blank only adds HfO₂ to HfO₂, which should shift nothing, yet its vacuum step lies 0.26 ± 0.05 V from that of the stack with no layer, for an unknown cause. So the zero of these shifts is unsure by about that much, and those from the blank were mostly more negative than the measured ones. This layer's mean shift is negative from the blank and positive from the stack with no layer, so the calculation doesn't show which way it moves a threshold.", "threshold_shift_of_all_cells_V": {"mean": -0.096, "standard_error": 0.076, "cells": 128, "mean_from_the_stack_with_no_layer": 0.169}, "r2SCAN": {"vacuum_step_hafnia_less_silica_eV": -1.833, "slab_gap_eV": 4.155, "highest_filled_state_shares": {"O": 0.93, "Si": 0.0, "Hf": 0.02, "Ga": 0.05, "Eu": 0.0}, "lowest_empty_state_shares": {"O": 0.13, "Si": 0.0, "Hf": 0.87, "Ga": 0.0, "Eu": 0.0}, "threshold_shift_V": -0.062, "largest_force_left_eV_per_angstrom": 0.147, "dopants": {"Eu": {"effective_coordination_number": 6.14, "oxygen_bond_angstrom": 2.365, "share_of_its_oxygens_on_Si": 0.36, "share_of_its_oxygens_on_Hf": 0.64}, "Ga": {"effective_coordination_number": 4.11, "oxygen_bond_angstrom": 1.866, "share_of_its_oxygens_on_Si": 0.52, "share_of_its_oxygens_on_Hf": 0.57}}, "Si_O_Si_bridges": 42, "oxygens_on_one_Si": 12, "O_O_bonds": 0}, "structure_from_the_learned_potentials": {"cell_angstrom": [10.5, 10.5, 29.0], "elements": "O O O O Si Si O Si Si Si Si O O Si O O O O Si O O O Si O O O Si Si O Si Si Si Si O O O O Si O O O Si O Si O O O O Si O O O O O O Si Si O Si O O O O O Si O O O O Si O O Hf O O O O O O O O O O O O O O Hf O Hf O Hf O O Hf O O O O O Hf Hf O Hf O O O O O Hf O Hf Hf Hf O Hf O Hf O Hf O O O O O O Hf Hf Hf O Hf O O O Hf Hf Hf O O O O Hf Hf O Ga Eu Ga Eu O O Ga O O O O O Ga O O Ga O O O Ga", "tags": "11100110101111110100100100100100010101110111101110000011010011101010010111211112112221122211221212112121222222211222121212121112221211212112111211111111111111111111", "positions_angstrom": [[2.0, 3.007, 10.631], [10.308, 6.888, 12.922], [0.868, 4.926, 14.15], [1.158, 9.436, 7.42], [10.282, 9.322, 8.226], [6.507, 6.327, 12.693], [5.16, 9.951, 10.366], [3.871, 9.848, 6.734], [2.248, 2.517, 12.199], [7.702, 5.45, 6.685], [3.909, 0.138, 9.622], [3.934, 6.904, 10.91], [1.215, 5.375, 11.344], [9.108, 7.217, 13.949], [3.776, 8.99, 12.55], [0.819, 2.055, 12.785], [6.388, 6.367, 6.486], [1.62, 9.859, 13.353], [8.786, 3.986, 9.078], [4.925, 8.612, 6.564], [10.332, 4.325, 9.435], [4.45, 1.598, 9.055], [5.206, 7.167, 7.247], [9.226, 1.263, 10.628], [5.641, 7.363, 8.812], [8.546, 9.056, 5.646], [3.785, 7.387, 12.453], [4.771, 2.083, 7.542], [7.656, 3.997, 5.951], [1.331, 4.39, 10.051], [1.164, 9.407, 5.808], [3.706, 4.853, 8.142], [9.131, 0.048, 6.049], [4.821, 4.965, 9.34], [3.899, 6.18, 7.206], [8.056, 3.575, 10.478], [9.299, 10.493, 7.678], [8.386, 1.832, 14.485], [6.294, 9.813, 12.77], [5.098, 6.91, 13.263], [9.624, 7.906, 7.765], [9.245, 10.133, 10.833], [2.4, 6.871, 13.18], [8.074, 2.187, 11.317], [6.656, 1.424, 11.193], [0.422, 7.996, 5.4], [2.627, 10.414, 10.636], [6.454, 6.274, 11.079], [5.227, 6.382, 10.036], [3.931, 3.467, 7.31], [6.352, 2.299, 7.41], [4.395, 0.877, 6.499], [0.125, 0.099, 5.342], [2.744, 9.601, 5.549], [9.622, 8.418, 14.903], [2.794, 10.23, 12.267], [9.46, 7.758, 6.13], [9.582, 9.876, 12.369], [7.792, 2.586, 6.756], [8.871, 6.288, 5.909], [8.541, 3.267, 15.314], [8.362, 2.303, 12.928], [7.694, 7.329, 13.201], [8.246, 1.367, 5.767], [6.449, 10.303, 11.259], [8.867, 2.793, 7.967], [2.902, 3.749, 12.98], [2.251, 5.004, 8.841], [7.91, 5.144, 8.291], [1.1, 5.904, 12.847], [3.472, 9.816, 8.322], [10.324, 9.449, 9.825], [2.156, 2.703, 17.765], [3.572, 4.367, 17.857], [1.537, 9.621, 23.655], [8.924, 5.912, 14.978], [0.94, 6.241, 16.576], [8.889, 4.58, 17.709], [6.438, 4.612, 18.986], [6.78, 6.123, 23.658], [3.305, 0.9, 17.82], [0.793, 1.339, 18.493], [1.852, 7.871, 21.838], [9.595, 9.626, 23.605], [9.591, 6.13, 23.613], [8.376, 1.034, 17.904], [0.418, 9.675, 19.848], [5.632, 0.873, 23.226], [4.382, 4.38, 21.645], [8.224, 6.126, 22.136], [4.42, 9.932, 15.391], [7.209, 6.21, 17.996], [4.382, 0.873, 21.64], [7.107, 4.375, 21.842], [10.282, 4.735, 16.054], [7.106, 0.874, 21.842], [3.306, 5.853, 19.935], [4.338, 6.133, 23.603], [1.068, 4.229, 18.606], [1.733, 10.288, 16.157], [5.636, 4.375, 23.23], [4.476, 0.739, 19.528], [7.106, 7.875, 21.844], [4.587, 4.205, 19.635], [1.855, 0.873, 21.838], [9.634, 0.874, 21.652], [9.594, 2.624, 23.607], [6.781, 9.625, 23.658], [1.852, 4.377, 21.832], [2.97, 9.622, 22.122], [4.339, 9.626, 23.595], [9.596, 0.786, 19.556], [1.742, 9.916, 18.328], [0.389, 0.873, 23.233], [9.633, 4.377, 21.653], [5.631, 7.874, 23.23], [0.089, 8.904, 17.523], [0.39, 4.374, 23.234], [8.496, 6.186, 19.899], [0.387, 7.872, 23.236], [0.554, 6.533, 19.382], [1.536, 6.119, 23.656], [8.415, 9.67, 20.008], [1.536, 2.626, 23.649], [6.459, 5.432, 16.234], [8.829, 2.78, 19.873], [7.255, 2.75, 18.183], [2.972, 6.124, 22.125], [8.222, 9.625, 22.134], [4.339, 2.625, 23.594], [9.859, 4.669, 19.569], [6.78, 2.624, 23.654], [3.075, 9.821, 19.929], [3.249, 2.606, 19.869], [8.224, 2.624, 22.132], [9.647, 8.088, 19.411], [2.971, 2.626, 22.12], [5.578, 10.017, 18.424], [5.85, 2.275, 19.515], [9.634, 7.871, 21.652], [1.057, 3.26, 16.127], [2.208, 6.154, 18.282], [5.014, 8.703, 17.162], [4.381, 7.873, 21.642], [3.25, 0.73, 15.794], [8.602, 9.708, 16.468], [2.486, 3.939, 14.734], [1.289, 8.289, 15.514], [7.735, 9.591, 10.549], [7.151, 0.934, 15.03], [7.449, 4.711, 14.892], [3.298, 1.257, 12.578], [6.625, 8.836, 15.877], [6.752, 4.841, 13.269], [3.336, 2.522, 15.798], [3.617, 5.209, 15.392], [6.076, 10.012, 14.506], [5.47, 7.071, 18.107], [8.319, 7.859, 17.859], [0.143, 0.471, 13.34], [9.648, 0.861, 14.854], [5.969, 2.923, 16.744], [2.849, 8.089, 17.506], [4.838, 4.293, 16.317]]}, "structure_after_r2SCAN": {"cell_angstrom": [10.5, 10.5, 29.0], "elements": "O O O O Si Si O Si Si Si Si O O Si O O O O Si O O O Si O O O Si Si O Si Si Si Si O O O O Si O O O Si O Si O O O O Si O O O O O O Si Si O Si O O O O O Si O O O O Si O O Hf O O O O O O O O O O O O O O Hf O Hf O Hf O O Hf O O O O O Hf Hf O Hf O O O O O Hf O Hf Hf Hf O Hf O Hf O Hf O O O O O O Hf Hf Hf O Hf O O O Hf Hf Hf O O O O Hf Hf O Ga Eu Ga Eu O O Ga O O O O O Ga O O Ga O O O Ga", "tags": "11100110101111110100100100100100010101110111101110000011010011101010010111211112112221122211221212112121222222211222121212121112221211212112111211111111111111111111", "positions_angstrom": [[2.062, 3.111, 10.638], [10.382, 7.2, 12.812], [1.004, 5.231, 14.027], [1.158, 9.436, 7.42], [10.282, 9.322, 8.226], [6.603, 6.444, 12.7], [5.221, 10.004, 10.364], [3.871, 9.848, 6.734], [2.382, 2.709, 12.202], [7.702, 5.45, 6.685], [3.946, 0.142, 9.607], [4.014, 7.044, 10.879], [1.204, 5.517, 11.276], [9.197, 7.519, 13.872], [3.901, 9.174, 12.585], [0.958, 2.295, 12.83], [6.388, 6.367, 6.486], [1.685, 10.037, 13.304], [8.786, 3.986, 9.078], [4.925, 8.612, 6.564], [10.33, 4.305, 9.456], [4.45, 1.598, 9.055], [5.206, 7.167, 7.247], [9.275, 1.382, 10.593], [5.641, 7.363, 8.812], [8.546, 9.056, 5.646], [3.902, 7.569, 12.404], [4.771, 2.083, 7.542], [7.656, 3.997, 5.951], [1.328, 4.451, 10.048], [1.164, 9.407, 5.808], [3.706, 4.853, 8.142], [9.131, 0.048, 6.049], [4.806, 4.977, 9.364], [3.899, 6.18, 7.206], [8.028, 3.664, 10.467], [9.299, 10.493, 7.678], [8.62, 2.183, 14.444], [6.428, 9.94, 12.76], [5.199, 7.08, 13.215], [9.624, 7.906, 7.765], [9.3, 10.248, 10.798], [2.465, 7.114, 13.031], [8.123, 2.296, 11.308], [6.712, 1.52, 11.215], [0.422, 7.996, 5.4], [2.688, 10.508, 10.653], [6.498, 6.26, 11.088], [5.268, 6.388, 10.045], [3.931, 3.467, 7.31], [6.352, 2.299, 7.41], [4.395, 0.877, 6.499], [0.125, 0.099, 5.342], [2.744, 9.601, 5.549], [9.706, 8.742, 14.815], [2.901, 10.386, 12.27], [9.46, 7.758, 6.13], [9.642, 10.061, 12.348], [7.792, 2.586, 6.756], [8.871, 6.288, 5.909], [8.905, 3.595, 15.252], [8.512, 2.525, 12.872], [7.784, 7.505, 13.108], [8.246, 1.367, 5.767], [6.515, 10.399, 11.235], [8.867, 2.793, 7.967], [3.099, 3.953, 12.904], [2.251, 5.004, 8.841], [7.91, 5.144, 8.291], [1.144, 6.198, 12.714], [3.472, 9.816, 8.322], [10.361, 9.508, 9.82], [2.51, 3.288, 17.655], [3.916, 4.984, 17.681], [1.921, 10.289, 23.448], [9.098, 6.218, 14.911], [1.17, 6.706, 16.438], [9.152, 5.124, 17.562], [6.787, 5.222, 18.819], [7.163, 6.791, 23.45], [3.621, 1.479, 17.679], [1.146, 1.942, 18.367], [2.235, 8.539, 21.631], [9.978, 10.294, 23.398], [9.975, 6.798, 23.405], [8.717, 1.701, 17.746], [0.747, 10.299, 19.682], [6.016, 1.541, 23.019], [4.765, 5.048, 21.438], [8.607, 6.795, 21.928], [4.634, 10.416, 15.33], [7.452, 6.851, 17.84], [4.765, 1.542, 21.432], [7.491, 5.043, 21.635], [10.553, 5.167, 15.905], [7.49, 1.543, 21.634], [3.604, 6.467, 19.748], [4.721, 6.801, 23.396], [1.379, 4.8, 18.47], [2.003, 10.848, 16.043], [6.019, 5.043, 23.022], [4.821, 1.361, 19.332], [7.489, 8.543, 21.637], [4.93, 4.861, 19.438], [2.238, 1.541, 21.63], [10.018, 1.543, 21.444], [9.977, 3.293, 23.399], [7.164, 10.293, 23.45], [2.236, 5.045, 21.625], [3.353, 10.291, 21.914], [4.722, 10.294, 23.387], [9.94, 1.429, 19.37], [2.05, 10.51, 18.171], [0.773, 1.541, 23.025], [10.017, 5.045, 21.445], [6.015, 8.542, 23.023], [0.386, 9.463, 17.4], [0.773, 5.042, 23.026], [8.83, 6.809, 19.753], [0.771, 8.54, 23.029], [0.85, 7.123, 19.216], [1.92, 6.788, 23.449], [8.766, 10.32, 19.81], [1.92, 3.295, 23.442], [6.641, 6.232, 16.096], [9.116, 3.414, 19.704], [7.655, 3.412, 17.961], [3.356, 6.793, 21.917], [8.605, 10.293, 21.926], [4.723, 3.294, 23.386], [10.167, 5.307, 19.387], [7.164, 3.292, 23.446], [3.423, 10.45, 19.748], [3.603, 3.261, 19.702], [8.608, 3.292, 21.925], [9.987, 8.702, 19.256], [3.354, 3.294, 21.912], [5.913, 10.622, 18.268], [6.114, 2.921, 19.104], [10.018, 8.54, 21.444], [1.386, 3.724, 16.038], [2.473, 6.714, 18.12], [5.222, 9.247, 17.133], [4.765, 8.541, 21.434], [3.516, 1.291, 15.651], [8.768, 10.21, 16.392], [2.724, 4.378, 14.621], [1.462, 8.787, 15.356], [7.796, 9.7, 10.513], [7.352, 1.312, 14.999], [7.588, 4.96, 15.042], [3.399, 1.416, 12.582], [6.79, 9.217, 15.854], [6.838, 5.021, 13.411], [3.722, 3.088, 15.719], [3.746, 5.777, 15.208], [6.271, 10.375, 14.452], [5.752, 7.697, 18.167], [8.628, 8.424, 17.779], [0.23, 0.699, 13.239], [9.842, 1.156, 14.796], [6.505, 3.781, 16.328], [3.109, 8.619, 17.397], [5.092, 5.03, 16.118]]}, "run_times": ["melt and quench of 2 cells with the learned potential PET-MAD, 64 runs (164 atoms): 3,142 to 5,667 s each on 4 vCPUs (AMD EPYC).", "r²SCAN relaxation in VASP, 128 runs (164 atoms): 1,102 to 7,473 s each on 16 vCPUs (AMD EPYC, Intel Xeon).", "HSE06 single point in VASP, 4 runs (164 atoms): 1,458 to 1,995 s each on 16 vCPUs (AMD EPYC, Intel Xeon)."]}